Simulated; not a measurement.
{"series": "Selective deposition: CCTBA [dicobalt hexacarbonyl tert-butylacetylene], with no inhibitor, on two surfaces. The first is each member in turn, and the second is amorphous SiO₂ with 4.1 OH per nm²", "what_changes": "the first surface", "about": "These values are gathered from the members' own records, and the series may have further members that aren't given here. A pair of members is compared in the methods that have both. The methods disagree on it if two put it in opposite orders, each by more than any stated margin, and it's otherwise too close to tell if one is within that margin. Signs are counted likewise. A percentage is null where the mean size is within the margin. Agreement between methods doesn't show that they're right.", "quantities": [{"quantity": "log₁₀ of the precursor's uptake on the first surface over that on the second, at 250 °C", "methods_and_checks": ["Plane-wave PAW DFT, on periodic slabs. Learned potentials quenched any glass and proposed the poses and paths, and r²SCAN+rVV10 refined the lowest, so it gives the structures, bond lengths and charges. The other functionals' energies are single points on those structures, with hybrids only where the slab has a gap. A lower pose or path may exist, and only a few sorts of first reaction were searched. Rates are by transition-state theory, with the precursor at 10 Pa, and some vibrations only estimated. They can't exceed the collisions, so methods that reach that limit agree whatever their barriers. The precursor's uptake is how often an empty site gains it for at least a second. Where the bound molecule stays that long, every collision is assumed to count, less any that a calculated saddle before that state turns back. Otherwise it's the collisions times the chance of its likeliest reaction that leaves its central atom there. It has a range where a product can fall back or carry that atom off, or where the whole molecule, if it ignored its neighbours, would fill most sites but leaves within a second, as the further step that uses that state up takes a second or no time. Where r²SCAN+rVV10 has a by-product leave within that second, its calculated exit is the further step, and gives no range. A method that gives a member such a range has no value for it, so the tallies leave it out, and can overstate the agreement. An H that splits off on a metal is assumed not to return. rev-vdW-DF2 and optB88-vdW are close kin, so their agreement shows little. A star marks what is bound to the surface, and ·H a molecule or ligand that has taken up a hydrogen. This method's transition states missed our check against measurements: r²SCAN+rVV10 put 18 of 19, mostly of small molecules on silicon and metals, lower against the gas than experiments do, and was off by 0.38 eV on average (76% of their mean size, or 3.7 decades in a rate at 250 °C), and rev-vdW-DF2 by 0.30 eV (59%). A second check judged r²SCAN+rVV10's mean errors by pass marks that we fixed beforehand. Its measurements are mostly of small molecules, and its desorptions mostly of weakly bound ones, near 200 K. The 55 free-energy barriers to desorption from metals were 22% off, mostly too high, which passes, but is no better than guessing one value for all (rev-vdW-DF2 was 30% off, mostly too low, and misses). Without Au and Ag r²SCAN+rVV10's error is 32%, which would miss. The 31 on bare oxides and graphite were 18% off, which passes (rev-vdW-DF2 was 29% off, and misses). The 20 prefactors of desorption were 1.5 decades off, mostly too high, which only just passes, but is no better than guessing one value for all. The 16 free-energy barriers to a first reaction on metals were 26% off, mostly too low, which misses (rev-vdW-DF2 was 26% off, mostly too low, and misses). The 14 free-energy barriers to a layer's decomposition on metals were 51% off, mostly too high, which misses, and is no better than guessing one value for all (rev-vdW-DF2 was 50% off, and misses). The worst was four times too high, in a perfect layer that left its fragments no free site, and 3 more layers gave no value. The 10 chances that a precursor reacts at a collision were 4.2 decades off, too high in 8, which misses, and is no better than guessing one value for all (rev-vdW-DF2 was 4.0 decades off, too high in 8, and misses). About half of those references are our estimates from the dose that saturates a face, whereas the calculation is for its best site. The 12 chances that H₂ or CH₄ reacts at a collision with a metal were 1.6 decades off, too high in 12, which passes (rev-vdW-DF2 was 1.0 decades off, too high in 10, and passes). The 43 full layers' densities were 27% off, which misses. On metals the outcome was right for 42 of 43 molecules that react on heating, and 18 of 27 that leave whole, which misses. Another 5 of its slowest cases hadn't ended. No rate was checked for a precursor of Mo, Ru or Hf, on a native oxide, or for any precursor on a layer. Such calculations failed our test of whether they predict a measured selectivity. A kinetic rule, which we fixed beforehand, turned their energies into a call of growth on one surface, on the other, or with no selectivity. It was right for 22 of 50 published cases (44%), where always saying “no selectivity” is right for 25. Of the 25 selective cases it got 6 and had 3 backwards, and it called 9 of the other 25 selective. Where all the functionals agreed it was right for 19 of 38. On 24 further cases it got 11, as does that same guess. This tests the slabs, the energies and that rule together, and says nothing of any one energy's accuracy. The simpler comparisons of rates that are given here weren't tested themselves, and neither they nor the methods' agreement should be read as a forecast of whether or where a film grows. Each surface is one small, ideal patch, which is taken to stay as it is. A rate is that of the most reactive site that was found, however scarce, so a face with few such sites can seem as reactive as one with many. Steps, grain boundaries, dirt, later reactions, the precursor's decomposition in the gas and the growth of nuclei are left out, so a ratio of first steps' rates isn't a film's selectivity."], "members": [{"member": "bare Co(0001)", "note": "By r²SCAN+rVV10, on Co(0001) the precursor binds by 4.6 eV and stays, and is assumed to be taken up at every collision, which is an upper limit, as any barrier on its way in is left out. On SiO₂ the precursor is taken up by reacting (CCTBA → Co₂(CO)₅(C₆H₁₀)* + CO), at very roughly 10^-8 s⁻¹. On SiO₂ the top is approximate, so the rate is rough. Its calculated uptake is at least tenfold faster on Co(0001) by all 3 methods. Its reaction on SiO₂ has these doubts. Its top is the highest structure on the lowest way through all that DFT's search calculated, and may be no true saddle. Its top has no imaginary vibration among the atoms that were moved, so it's very flat, or needs more of the face to move.", "r²SCAN+rVV10": 11.8, "rev-vdW-DF2": 11.7, "optB88-vdW": 7.7}, {"member": "bare Ru(0001)", "note": "By r²SCAN+rVV10, on Ru(0001) the precursor binds by 7.3 eV and stays, and is assumed to be taken up at every collision, which is an upper limit, as any barrier on its way in is left out. On Ru(0001) its bound state already has a bond far longer than in the gas, and so is partly reacted. On SiO₂ the precursor is taken up by reacting (CCTBA → Co₂(CO)₅(C₆H₁₀)* + CO), at very roughly 10^-8 s⁻¹. On SiO₂ the top is approximate, so the rate is rough. Its calculated uptake is at least tenfold faster on Ru(0001) by all 3 methods. Its binding on Ru(0001) has these doubts. The bound molecule has a bond far longer than in the gas (C–Co, by 35%), so it's only loosely called whole. Its reaction on SiO₂ has these doubts. Its top is the highest structure on the lowest way through all that DFT's search calculated, and may be no true saddle. Its top has no imaginary vibration among the atoms that were moved, so it's very flat, or needs more of the face to move.", "r²SCAN+rVV10": 11.8, "rev-vdW-DF2": 11.7, "optB88-vdW": 7.7}], "agreement": {"margin": 1.0, "all methods": {"on_each_member's_sign": {"agree": 2, "disagree": 0}, "on_each_pair's_order": {"agree": 0, "disagree": 0, "too_close_to_tell": 1}}, "rev-vdW-DF2 against r²SCAN+rVV10": {"on_each_member's_sign": {"agree": 2, "disagree": 0}, "on_each_pair's_order": {"agree": 0, "disagree": 0, "too_close_to_tell": 1}, "mean_difference": -0.1, "mean_absolute_difference_as_percent_of_the_mean_size": 0.8, "mean_absolute_difference_in_changes_between_members_as_percent_of_their_mean_size": null}, "optB88-vdW against r²SCAN+rVV10": {"on_each_member's_sign": {"agree": 2, "disagree": 0}, "on_each_pair's_order": {"agree": 0, "disagree": 0, "too_close_to_tell": 1}, "mean_difference": -4.1, "mean_absolute_difference_as_percent_of_the_mean_size": 34.7, "mean_absolute_difference_in_changes_between_members_as_percent_of_their_mean_size": null}}}, {"quantity": "the precursor's binding energy on the first clean surface less that on the second, in eV, which is negative where the first binds it more strongly", "methods_and_checks": ["Plane-wave PAW DFT, on periodic slabs. Learned potentials quenched any glass and proposed the poses and paths, and r²SCAN+rVV10 refined the lowest, so it gives the structures, bond lengths and charges. The other functionals' energies are single points on those structures, with hybrids only where the slab has a gap. A lower pose or path may exist, and only a few sorts of first reaction were searched. This method's transition states missed our check against measurements: r²SCAN+rVV10 put 18 of 19, mostly of small molecules on silicon and metals, lower against the gas than experiments do, and was off by 0.38 eV on average (76% of their mean size, or 3.7 decades in a rate at 250 °C), and rev-vdW-DF2 by 0.30 eV (59%). A second check judged r²SCAN+rVV10's mean errors by pass marks that we fixed beforehand. Its measurements are mostly of small molecules, and its desorptions mostly of weakly bound ones, near 200 K. The 55 free-energy barriers to desorption from metals were 22% off, mostly too high, which passes, but is no better than guessing one value for all (rev-vdW-DF2 was 30% off, mostly too low, and misses). Without Au and Ag r²SCAN+rVV10's error is 32%, which would miss. The 31 on bare oxides and graphite were 18% off, which passes (rev-vdW-DF2 was 29% off, and misses). The 20 prefactors of desorption were 1.5 decades off, mostly too high, which only just passes, but is no better than guessing one value for all. The 16 free-energy barriers to a first reaction on metals were 26% off, mostly too low, which misses (rev-vdW-DF2 was 26% off, mostly too low, and misses). The 14 free-energy barriers to a layer's decomposition on metals were 51% off, mostly too high, which misses, and is no better than guessing one value for all (rev-vdW-DF2 was 50% off, and misses). The worst was four times too high, in a perfect layer that left its fragments no free site, and 3 more layers gave no value. The 10 chances that a precursor reacts at a collision were 4.2 decades off, too high in 8, which misses, and is no better than guessing one value for all (rev-vdW-DF2 was 4.0 decades off, too high in 8, and misses). About half of those references are our estimates from the dose that saturates a face, whereas the calculation is for its best site. The 12 chances that H₂ or CH₄ reacts at a collision with a metal were 1.6 decades off, too high in 12, which passes (rev-vdW-DF2 was 1.0 decades off, too high in 10, and passes). The 43 full layers' densities were 27% off, which misses. On metals the outcome was right for 42 of 43 molecules that react on heating, and 18 of 27 that leave whole, which misses. Another 5 of its slowest cases hadn't ended. No rate was checked for a precursor of Mo, Ru or Hf, on a native oxide, or for any precursor on a layer. These are calculated steps on ideal slabs, and no forecast of whether or where a film grows, even where the methods agree. A rule that we built on such steps called 22 of 50 published cases of selective deposition rightly (44%), where always saying “no selectivity” gets 25."], "members": [{"member": "bare Co(0001)", "r²SCAN+rVV10": -3.48, "rev-vdW-DF2": -3.48, "optB88-vdW": -2.64}, {"member": "bare Cu(111)", "note": "Its binding on Cu(111) has these doubts. The bound molecule has a bond far longer than in the gas (Co–Co, by 41%), so it's only loosely called whole. Its binding, and the barriers that count from it, are those of a molecule that has already opened or partly come apart. The lowest pose, at -2.14 eV in r²SCAN+rVV10, has one of the molecule's own bonds open. It isn't taken as the bound molecule, as a reaction's path opens such a bond on its way. That can be easy, and a molecule that settles in that pose is held more firmly, and may face higher barriers, than is given.", "r²SCAN+rVV10": -0.5, "rev-vdW-DF2": 0.12, "optB88-vdW": 0.58}, {"member": "bare Ru(0001)", "note": "Its binding on Ru(0001) has these doubts. The bound molecule has a bond far longer than in the gas (C–Co, by 35%), so it's only loosely called whole.", "r²SCAN+rVV10": -6.15, "rev-vdW-DF2": -5.44, "optB88-vdW": -4.46}, {"member": "bare TiN(100)", "note": "Its binding on TiN(100) has these doubts. The bound molecule has a bond far longer than in the gas (Co–Co, by 29%), so it's only loosely called whole.", "r²SCAN+rVV10": -1.75, "rev-vdW-DF2": -1.24, "optB88-vdW": -1.16}], "agreement": {"margin": 0.05, "all methods": {"on_each_member's_sign": {"agree": 3, "disagree": 1}, "on_each_pair's_order": {"agree": 6, "disagree": 0}}, "rev-vdW-DF2 against r²SCAN+rVV10": {"on_each_member's_sign": {"agree": 3, "disagree": 1}, "on_each_pair's_order": {"agree": 6, "disagree": 0}, "mean_difference": 0.46, "mean_absolute_difference_as_percent_of_the_mean_size": 15.5, "mean_absolute_difference_in_changes_between_members_as_percent_of_their_mean_size": 12.0}, "optB88-vdW against r²SCAN+rVV10": {"on_each_member's_sign": {"agree": 3, "disagree": 1}, "on_each_pair's_order": {"agree": 6, "disagree": 0}, "mean_difference": 1.05, "mean_absolute_difference_as_percent_of_the_mean_size": 35.4, "mean_absolute_difference_in_changes_between_members_as_percent_of_their_mean_size": 19.0}}}]}